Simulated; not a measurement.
{"formula": "Mn2Ir5SnB2", "space_group": "P4/mbm", "property": "Mössbauer parameters", "of": {"nucleus": "193Ir"}, "method": {"name": "r²SCAN", "program": "dft", "known_error": "These runs use the DFT code's usual PAW data, as the ground state did."}, "notes": ["The hyperfine field rests on the calculated magnetic order, leaves out its orbital and dipolar parts, which can be as large, and isn't given as a value. It has hardly been tested at this nucleus, and may be several times off.", "Spin–orbit coupling is left out, which can move the gradients at and beside Ir and Sn. In our tests it moved some heavy elements' by next to nothing, and Bi's in Bi₂Se₃ by over half.", "The gradients are those of the magnetic state, whose order, uneven filling of the orbitals or slight distortion can give a site a gradient or an asymmetry that the structure's symmetry forbids.", "The remaining notes are on the crystal's structure and ground state.", "r²SCAN can give a metal moments that are too large, or that the real one lacks, and can choose the wrong order."], "values": {"sites": {"Ir1": {"isomer_shift_mm_per_s": -0.32, "quadrupole_splitting_mm_per_s": -1.44, "Vzz_1e21_V_per_m2": -8.5, "asymmetry": 0.78, "Vzz_axis": "at right angles to c", "contact_hyperfine_field_T": null}, "Ir2": {"isomer_shift_mm_per_s": -0.81, "quadrupole_splitting_mm_per_s": 0.61, "Vzz_1e21_V_per_m2": 3.84, "asymmetry": 0.36, "Vzz_axis": "at right angles to c", "contact_hyperfine_field_T": null}}, "mean_isomer_shift_mm_per_s": -0.71}, "structure": {"cell": {"a": 9.585, "c": 2.955}, "sites": [["Mn", "4g", 0.1769, 0.6769, 0], ["Ir", "2c", 0, 0.5, 0.5], ["Ir", "8j", 0.0726, 0.2222, 0.5], ["Sn", "2a", 0, 0, 0], ["B", "4g", 0.3777, 0.8777, 0]], "relaxed_in": "r²SCAN", "starting_structure": "a guess, made by putting other elements into a known structure and scaling its cell"}, "ground_state": {"method": "r²SCAN", "program": "dft", "energy_above_hull_meV_per_atom": 23, "magnetic_order": "antiferromagnetic"}, "notes_on_the_results": {"notes": ["The parameters are for atoms at rest. Velocities are for the γ ray of 73 keV. The splitting has the sign of eQVzz, for the ground level's tabulated quadrupole moment Q of +751 mb (Stone, IAEA, INDC(NDS)-0833, 2021). A site's number counts its element's sites in the structure's order.", "At Ir1 the calculation gives a contact hyperfine field of zero.", "At Ir2 the calculation gives a contact hyperfine field of zero.", "By Löwdin's projections in the DFT code, Ir1's d orbitals hold 7.94 electrons, and dxy + dx²−y² − (dxz + dyz)/2 − dz² is +0.26, with z along the axis of Vzz; Ir2's d orbitals hold 8.11 electrons, and dxy + dx²−y² − (dxz + dyz)/2 − dz² is −0.23, with z along the axis of Vzz. These counts move charge from anions to cations, so they compare only between sites with like neighbours, and to about 0.03 electron. A positive imbalance makes Vzz more positive, but uneven p orbitals, which aren't counted, often outweigh it.", "The isomer shift is against Ir metal, from the density at the nucleus by a straight line that is fitted to the measured shifts of 7 sites. So few sites make the known error itself unsure, and five of them are complex ions, which we calculated in salts of our own choice."]}, "run_times": {"this_property": ["r²SCAN single point with electric field gradients (40 atoms, 180 k-points, spin-polarised): 1.7 min on 16 vCPUs (Intel Xeon).", "r²SCAN single point with electric field gradients on a coarser k-mesh as a check, 3 runs (40 atoms, 90 k-points, spin-polarised): 77 s to 1.8 min each on 16 vCPUs (Intel Xeon), summing to 4.7 min.", "r²SCAN search for the lowest filling of the orbitals with electric field gradients on a coarser k-mesh as a check (40 atoms, 90 k-points, spin-polarised): 2.5 min on 16 vCPUs (Intel Xeon).", "r²SCAN single point (40 atoms, 160 k-points, spin-polarised): 2.7 min on 16 vCPUs (Intel Xeon).", "Together these used 3.1 vCPU-hours."]}}